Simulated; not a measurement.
{"formula": "Cs2Zr(IO3)6", "space_group": "R-3", "property": "relaxed structure and formation energy", "method": {"name": "r²SCAN", "program": "our DFT code", "known_error": "On oxides and halides in our tests, it missed measured formation enthalpies by 0.07 eV per atom and volumes by 1% on average. Its competing phases and elements may have used one too. Put on one zero, their energies agreed within 0.13 meV per atom in nine of ten, but about one magnetic run in fifty ended in another state."}, "notes": ["A learned potential took the relaxation's first steps, and DFT finished it. No distortion of lower symmetry was looked for, except any that an order of spins or orbitals brings, so the crystal may be unstable against one.", "The values with spin–orbit coupling rest on a further run, with no atom moved. All the others leave it out. In our tests on six compounds, our DFT code and VASP differed by 0.01 eV per atom on average in the coupling's effect on the formation energy.", "The hull is built from a list of measured and predicted phases of these elements, in the same method. Most of those were relaxed by a learned potential and then loosely by DFT, which in a few left the potential's cell as it was.", "In our tests the cohesive energies of 22 transition metals missed by 0.4 eV per atom on average, and a compound carries its elements' errors in proportion.", "A label such as O1 counts that element's sites, in the structure's order.", "Our list of phases has no other structure of this formula, so none was compared.", "The gap in r²SCAN is typically 20 to 30% too narrow, by our tests."], "structure": {"cell": {"a": 11.858, "c": 11.83}, "sites": [["Cs", "6c", 0, 0, 0.3377], ["Zr", "3a", 0, 0, 0], ["I", "18f", 0.0187, 0.398, 0.7788], ["O", "18f", 0.0371, 0.1537, 0.1076], ["O", "18f", 0.0362, 0.5793, 0.3574], ["O", "18f", 0.0601, 0.5416, 0.1297]], "relaxed_in": "r²SCAN", "before_relaxation": {"source": "a measured one from the Crystallography Open Database", "space_group": "R-3", "cell": {"a": 11.768, "c": 11.72}, "sites": [["Cs", "6c", 0, 0, 0.3386], ["Zr", "3a", 0, 0, 0], ["I", "18f", 0.0191, 0.3974, 0.778], ["O", "18f", 0.0342, 0.1522, 0.109], ["O", "18f", 0.0344, 0.5765, 0.3584], ["O", "18f", 0.0596, 0.5441, 0.1279]]}}, "values": {"formation_energy_eV_per_atom": -0.953, "energy_above_hull_meV_per_atom": 0, "cohesive_energy_eV_per_atom": 3.39, "band_gap_eV": 3.87, "gap_is_direct": false, "least_direct_gap_eV": 4.06, "density_g_per_cm3": 4.86, "volume_Å3_per_atom": 17.79, "magnetic_order": "none", "formation_energy_with_spin_orbit_eV_per_atom": -0.939, "band_gap_with_spin_orbit_eV": 3.82, "least_direct_gap_with_spin_orbit_eV": 3.94, "dimensions_of_bonding": 3, "is_polar": false, "nearest_neighbours_Å": {"I–O": 1.8, "Zr–O": 2.08, "Cs–O": 3.15}, "neighbours": {"Cs": "12 O (3 at 3.15, 6 at 3.18 and 3 at 3.67 Å) [3 more O at 4.34 Å]", "Zr": "6 O at 2.08 Å [ZrO₆ octahedron, angles 87 to 93°]", "I": "3 O (1 at 1.80, 1 at 1.81 and 1 at 1.86 Å) [IO₃ trigonal pyramid]", "O1": "1 I at 1.86 Å, 1 Zr at 2.08 Å (I–O–Zr 143°) and 1 Cs at 3.18 Å", "O2": "1 I at 1.81 Å and 1 Cs at 3.15 Å", "O3": "1 I at 1.80 Å and 2 Cs at 3.18 and 3.67 Å"}, "shortest_distances_of_other_pairs_Å": {"Cs–Cs": 3.84, "Cs–Zr": 3.99, "Cs–I": 4.05}, "lowest_mixture_of_other_formulas": [{"formula": "Zr(IO3)4", "space_group": "P4/n", "share_of_atoms": 0.63, "formation_energy_eV_per_atom": -0.89, "structure_is_from": "the Materials Project"}, {"formula": "CsIO3", "space_group": "Pmn2_1", "share_of_atoms": 0.37, "formation_energy_eV_per_atom": -1.02, "structure_is_from": "the Materials Project"}], "energy_above_that_mixture_meV_per_atom": -15}, "measured": ["Measured at an unlisted temperature: a = 11.768 Å and c = 11.720 Å (Journal of Alloys and Compounds 388, 225, 2005; COD 1534812). The relaxed volume is 2.5% larger. In the measured cell, the relaxed fractional coordinates put every atom within 0.04 Å of its measured place.", "Measured: volume 17.35 Å³/atom (diffraction)."], "notes_on_the_results": {"notes": ["Through its 6 O, Zr shares corners with 6 I. Through its 3 O, I shares a corner with 1 Zr. That count leaves out Cs.", "The formation energy is relative to bcc Cs, ω-Zr (lower in r²SCAN than its usual form), solid I₂ and O₂ molecules.", "No moments survive from a start with parallel spins.", "The band gap is indirect, from Γ to a point near k = (0.03, 0.88, 0.5). The least direct gap lies at a point near k = (0.17, −0.05, 0.04). Here k is in the reciprocal axes of the conventional cell."]}, "run_times": {"relaxation_and_ground_state": ["Our DFT code, r²SCAN single point, 2 runs (27 atoms): 9 s (3×3×3 k-mesh, spin-polarised) and 13 s (100 k-points) on 16 vCPUs (AMD EPYC).", "Our DFT code, r²SCAN single point (27 atoms, 3×3×3 k-mesh): 13 s on 4 vCPUs (AMD EPYC).", "Our DFT code, r²SCAN relaxation (27 atoms, 3×3×3 k-mesh, 6 steps): 13 s on 16 vCPUs (AMD EPYC).", "Our DFT code, r²SCAN single point with band energies, 3 runs (27 atoms, 3×3×3 k-mesh): from 10 s (bands at 26 k-points) to 14 s (bands at 30 k-points) on 16 vCPUs (AMD EPYC), summing to 35 s.", "Our DFT code, r²SCAN+SOC single point with band energies (27 atoms, 3×3×3 k-mesh, bands at 11 k-points): 20 s on 16 vCPUs (AMD EPYC).", "Together these used 25 vCPU-minutes."]}}